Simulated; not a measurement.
{"step": "SiF2* → SiF* + F*", "face": "IrSi(011)", "about": "Part of a network of reactions for the thermal atomic layer deposition of IrSi on itself. The slab was cut from the crystal at rev-vdW-DF2's lattice (a = 5.556, b = 3.295, c = 6.265 Å), and is 7.4 Å thick, with its lowest 50% of atoms held and Si outermost. In rev-vdW-DF2 it had the lowest surface energy, by only 1 to 3%, of 38 endings of 9 low-index faces that aren't polar, each in its smallest cell, at chemical potentials midway between those of the film's equilibria with its two neighbouring solids. In rev-vdW-DF2's tests of this slab with Cl, CO and an adatom, a finer k-mesh than the energies' moved an energy of adsorption by up to 0.03 eV (1.6%), and more held layers by 0.07 eV (4.1%), where the percentages are of those energies' mean size.", "method": "Plane-wave PAW DFT in our DFT code. rev-vdW-DF2 made the structures and vibrations, from starts that learned potentials proposed, and r²SCAN+rVV10, optB88-vdW and RPBE are single points on those structures. optB88-vdW is close kin to rev-vdW-DF2, so their agreement shows little, and RPBE has no dispersion, so it binds large fragments too weakly. A star marks what is adsorbed. Each fragment is alone in its cell on a clean face, where a film that grows is crowded and rough. Energies are electronic, with no zero-point energy unless they say so. The slab is Ir48Si48, with its lowest 48 atoms held, in a cell of 1.57 nm² by 22.5 Å, with a dipole correction. Its k-mesh is 2×2 shifted for structures and 2×2 shifted for energies, which are extrapolated from a Gaussian smearing of 0.2 eV. Each energy had a search for lower electronic states. rev-vdW-DF2's also tested for a magnet, and the other methods have spin only where it found one. Wavenumbers are with the slab held still, so by the reduced mass the stretch of a bond to one of its atoms is too low, by up to about half where that atom is much the lighter. Reactants and products are each at their lowest found, and apart, from runs that aren't among those timed here. Free molecules and solids were relaxed in rev-vdW-DF2 too, in cells and meshes of their own, and each method has one cutoff for them and the slab. Atoms count as bonded within 1.22 times the sum of their covalent radii plus 0.1 Å, and hollows of different stacking aren't told apart.", "search": "The learned potential PET-MAD began 18 scans and 40 guesses with the bonds half made, and refined the lowest, which it also tried at 24 other places. Another learned potential climbed from 32 copies of the lowest tops. DFT tried 3 of the lowest paths, and a lower one may exist. Moves between sites and conformers are taken to be faster than the step. One calculator jumped between all these structures, which is the likely cause of any warning on its trajectory's energy.", "known_errors": ["Against 15 barriers of small molecules on Ru, Rh, Ir and NiAl, derived from measurements (three are those of functionals that match molecular beams, one of them RPBE), the mean absolute error was 0.41 eV (46% of the mean size) in rev-vdW-DF2, 0.50 (55%) in r²SCAN+rVV10, 0.35 (39%) in optB88-vdW and 0.16 (18%) in RPBE. On average rev-vdW-DF2 put the 7 from the gas 0.56 eV (77%) too low, the 5 splittings on the surface 0.29 eV (31%) too low and the 3 recombinations 0.28 eV (22%) too high. In rev-vdW-DF2, 29 differences between them of over 0.2 eV (0.87 on average) were 58% off, and 86% had the right sign. So rev-vdW-DF2 missed our pass mark (0.2 eV and 25%, with differences under 50% off and 85% right in sign). RPBE met it. Trends between faces are barely tested. No measured case had a halogen, a precursor or a large ligand, or was on Mo or a silicide.", "A random 162 steps were searched again on PET-MAD alone, about three times as hard and from another seed. In rev-vdW-DF2 its top was over 0.1 eV lower (about 14% of a typical barrier) in 24, and that much higher in 11. Only 10 of the lower ones were converged saddles that lead to the products, and those were at most 0.5 eV lower.", "As a test of the program alone, VASP made r²SCAN+rVV10 single points on the same structures for 1099 steps of smaller fragments without spin. Its barriers differed from our DFT code's by a mean 0.004 eV (0.6% of their mean size), and by at most 0.03."], "outcome": "The top is a saddle that was converged on DFT's forces, with a negative curvature along its mode. DFT relaxations from its two sides gave the structures before and after it. Those could stop at 0.05 eV/Å, so either may be a shelf and no true minimum.", "top_above_the_reactants_eV": {"rev-vdW-DF2": 0.45, "r²SCAN+rVV10": 0.56, "optB88-vdW": 0.43, "RPBE": 0.45, "range": "0.13 eV, 28% of their mean size (0.13 eV without RPBE)"}, "top_above_the_free_molecule_eV": {"rev-vdW-DF2": -2.38, "r²SCAN+rVV10": -2.88, "optB88-vdW": -2.31, "RPBE": -1.85, "range": "1.03 eV, 44% of their mean size (0.57 eV without RPBE)", "signs": "agree"}, "reaction_energy_eV": {"rev-vdW-DF2": 0.13, "r²SCAN+rVV10": 0.2, "optB88-vdW": 0.16, "RPBE": -0.02, "range": "0.22 eV, 173% of their mean size (0.07 eV without RPBE)", "signs": "too near zero to tell"}, "rates": {"about": "By transition-state theory, at kT/h over the highest in free energy of the top and the two sides, with no tunnelling, diffusion or count of equivalent paths. Where two fragments meet, a constant is per site, and is to be multiplied by both coverages. The adsorbate's atoms vibrate harmonically on a rigid slab, with imaginary modes and those under 50 cm⁻¹ raised to that, which understates the entropy of what is loosely bound.", "°C": [200, 300, 400], "forward": {"rev-vdW-DF2_zero_point_change_to_the_top_eV": -0.03, "rev-vdW-DF2_prefactor_over_the_top_at_300_°C_per_s": "2.5e+12", "log10_rate_constant_per_s": {"rev-vdW-DF2": [7.9, 8.7, 9.3], "r²SCAN+rVV10": [6.7, 7.8, 8.5], "optB88-vdW": [8.0, 8.8, 9.4], "RPBE": [7.8, 8.6, 9.2], "range": [1.3, 1.0, 0.9], "range_without_RPBE": [1.3, 1.0, 0.9]}}, "backward": {"rev-vdW-DF2_zero_point_change_to_the_top_eV": -0.01, "rev-vdW-DF2_prefactor_over_the_top_at_300_°C_per_s": "2.7e+12", "log10_rate_constant_per_s": {"rev-vdW-DF2": [9.1, 9.7, 10.1], "r²SCAN+rVV10": [8.7, 9.3, 9.8], "optB88-vdW": [9.6, 10.1, 10.4], "RPBE": [7.4, 8.3, 8.9], "range": [2.2, 1.8, 1.5], "range_without_RPBE": [0.9, 0.8, 0.6]}}, "from_the_gas": {"about": "Of an ideal gas that is trapped at every collision, and then either leaves or takes this step, on 15 sites a nm².", "collisions_per_site_and_s_at_10_Pa": [9900.0, 9000.0, 8300.0], "log10_chance_per_collision": {"rev-vdW-DF2": [0.0, 0.0, 0.0], "r²SCAN+rVV10": [0.0, 0.0, 0.0], "optB88-vdW": [0.0, 0.0, 0.0], "RPBE": [0.0, 0.0, 0.0], "range": [0.0, 0.0, 0.0], "range_without_RPBE": [0.0, 0.0, 0.0]}}}, "in_rev-vdW-DF2": {"apart": {"SiF2*": "Si to 2 Ir", "F*": "F to 1 Si", "SiF*": "Si to 3 Ir and 2 Si"}, "along_the_path": {"before": {"eV_against_the_top_on_the_structures_mesh": -0.44, "parting_F1–Si2_Å": 1.61, "bonded": "Si to 2 Ir"}, "top": {"eV_against_the_top_on_the_structures_mesh": 0.0, "parting_F1–Si2_Å": 2.27, "bonded": "F to 1 Si; Si to 2 Ir and 1 Si"}, "after": {"eV_against_the_top_on_the_structures_mesh": -0.05, "parting_F1–Si2_Å": 2.91, "bonded": "F to 1 Si; Si to 2 Ir"}}, "at_the_top": {"bonds_to_the_slab_Å": {"F1–Si(s)": [1.71], "Si2–Ir(s)": [2.28, 2.29], "Si2–Si(s)": [2.92]}, "own_bonds_Å": {"F1–Si2": 2.27, "Si2–F3": 1.59}, "bader_charge_e": 0.19, "bader_charges_e": {"F1": -0.87, "Si2": 1.9, "F3": -0.85}, "work_function_eV": {"clean": 4.95, "with_it": 5.07}, "d_band_centre_of_the_bonded_atoms_when_clean_eV": -2.11, "largest_move_of_a_slab_atom_Å": 0.33, "wavenumbers_cm-1": "92i 89 125 177 201 300 320 500 891", "structure_Å": "F1 0.00 0.00 1.76; Si2 2.16 0.51 1.25; F3 2.31 1.08 2.73; Si(s) -0.52 0.18 0.14; Ir(s) 1.46 1.40 -0.72; Ir(s) 3.49 -0.55 -0.28"}}, "notes": ["No barrier was sought between the gas and its adsorbed state."], "run_times": ["a search for a fragment's poses with the learned potential PET-MAD (99 atoms): 552 s on 16 vCPUs (Intel Xeon).", "a search for a step's saddles with the learned potential PET-MAD (99 atoms): 736 s on 16 vCPUs (AMD EPYC).", "rev-vdW-DF2 search for a saddle and its ends in our DFT code, with the learned potential PET-MAD choosing the steps (99 atoms): 806 s on 16 vCPUs (AMD EPYC).", "rev-vdW-DF2 relaxation of a slab in our DFT code (96 atoms): 55 s on 16 vCPUs (AMD EPYC).", "rev-vdW-DF2 single point on a slab in our DFT code, with a search for lower electronic states, 3 runs (96 to 99 atoms): 24 to 241 s each on 16 vCPUs (AMD EPYC).", "r²SCAN+rVV10 single point on a slab in our DFT code, with a search for lower electronic states, 2 runs (96 to 99 atoms): 126 to 636 s each on 16 vCPUs (AMD EPYC, Intel Xeon).", "optB88-vdW single point on a slab in our DFT code, with a search for lower electronic states, 2 runs (96 to 99 atoms): 24 to 35 s each on 16 vCPUs (AMD EPYC).", "RPBE single point on a slab in our DFT code, with a search for lower electronic states, 2 runs (96 to 99 atoms): 22 to 98 s each on 16 vCPUs (AMD EPYC, Intel Xeon).", "searches for saddles and their ends with a learned potential, and not DFT (99 atoms): 21 s on one shared H100.", "rev-vdW-DF2 force constants of an adsorbate by finite differences in our DFT code (99 atoms): 273 s on 16 vCPUs (AMD EPYC)."]}